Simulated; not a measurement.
{"series": "BeO with n Mg on cation sites, in a cell of 48 formula units, stress-free", "what_changes": "the number n", "about": "These values are gathered from the members' own records, and the series may have further members that aren't given here. A pair of members is compared in the methods that have both. The methods disagree on it if two put it in opposite orders, each by more than any stated margin, and it's otherwise too close to tell if one is within that margin. Signs are counted likewise. A percentage is null where the mean size is within the margin. Agreement between methods doesn't show that they're right.", "quantities": [{"quantity": "the wurtzite phase's gap, in eV", "methods_and_checks": ["DFT, from structures that the learned potential PET-MAD proposed. Each semilocal functional has its own relaxations, and any other method is a single point on those of r²SCAN+rVV10. The gap counts a defect's level. The nearest checks against measurements follow. The HSE06 gap, against AlScN, AlBN, AlYN and ZnMgO films: 12% off on 13 values (mark 10%); the changes are 39% off; 7 of 8 go the right way. This missed our marks."], "members": [{"member": "n = 0 (Be48O48)", "r²SCAN+rVV10": 8.55, "r²SCAN": 8.56, "PBEsol": 7.52, "LDA": 7.94, "HSE06": 9.62, "G₀W₀@r²SCAN": 11.31}, {"member": "n = 2 (Be46Mg2O48)", "r²SCAN+rVV10": 8.13, "r²SCAN": 8.14, "PBEsol": 7.13, "LDA": 7.51, "HSE06": 9.21}, {"member": "n = 4 (Be44Mg4O48)", "r²SCAN+rVV10": 7.74, "r²SCAN": 7.75, "PBEsol": 6.75, "LDA": 7.11, "HSE06": 8.81}, {"member": "n = 8 (Be40Mg8O48)", "r²SCAN+rVV10": 7.09, "r²SCAN": 7.11, "PBEsol": 6.14, "LDA": 6.46, "HSE06": 8.17}, {"member": "n = 12 (Be36Mg12O48)", "r²SCAN+rVV10": 6.5, "r²SCAN": 6.52, "PBEsol": 5.58, "LDA": 5.86, "HSE06": 7.56}, {"member": "n = 16 (Be32Mg16O48)", "note": "No value, as the wurtzite phase had 1 of its 24 columns turn over."}, {"member": "n = 20 (Be28Mg20O48)", "r²SCAN+rVV10": 5.49, "r²SCAN": 5.43, "PBEsol": 4.63, "LDA": 4.95, "HSE06": 6.52}, {"member": "n = 24 (Be24Mg24O48)", "r²SCAN+rVV10": 5.15, "r²SCAN": 5.18, "PBEsol": 4.3, "LDA": 4.53, "HSE06": 6.19}], "agreement": {"margin": 0.03, "all methods": {"on_each_member's_sign": {"agree": 7, "disagree": 0}, "on_each_pair's_order": {"agree": 21, "disagree": 0}}, "r²SCAN against r²SCAN+rVV10": {"on_each_member's_sign": {"agree": 7, "disagree": 0}, "on_each_pair's_order": {"agree": 21, "disagree": 0}, "mean_difference": 0.00571, "mean_absolute_difference_as_percent_of_the_mean_size": 0.3, "mean_absolute_difference_in_changes_between_members_as_percent_of_their_mean_size": 1.8}, "PBEsol against r²SCAN+rVV10": {"on_each_member's_sign": {"agree": 7, "disagree": 0}, "on_each_pair's_order": {"agree": 21, "disagree": 0}, "mean_difference": -0.943, "mean_absolute_difference_as_percent_of_the_mean_size": 13.6, "mean_absolute_difference_in_changes_between_members_as_percent_of_their_mean_size": 5.3}, "LDA against r²SCAN+rVV10": {"on_each_member's_sign": {"agree": 7, "disagree": 0}, "on_each_pair's_order": {"agree": 21, "disagree": 0}, "mean_difference": -0.613, "mean_absolute_difference_as_percent_of_the_mean_size": 8.8, "mean_absolute_difference_in_changes_between_members_as_percent_of_their_mean_size": 2.1}, "HSE06 against r²SCAN+rVV10": {"on_each_member's_sign": {"agree": 7, "disagree": 0}, "on_each_pair's_order": {"agree": 21, "disagree": 0}, "mean_difference": 1.06, "mean_absolute_difference_as_percent_of_the_mean_size": 15.3, "mean_absolute_difference_in_changes_between_members_as_percent_of_their_mean_size": 1.4}}}, {"quantity": "the barrier to uniform reversal by the layered hexagonal structure, in meV per formula unit", "methods_and_checks": ["DFT, from structures that the learned potential PET-MAD proposed. Each semilocal functional has its own relaxations, and any other method is a single point on those of r²SCAN+rVV10. A barrier is its top over the starting state, so it leaves out the larger climb from any lower structure on the way. Barriers have no measured values. The nearest checks against measurements follow, for r²SCAN+rVV10. The steepest slope of a uniform reversal's energy against its polarisation, in stress-free cells, against alloy films' coercive fields: 4.0 times as large on 9 values (mark 50%). This missed our marks. In clamped AlScN it's 6 times. Films switch by nuclei and moving walls. That slope's relative changes, against those of coercive fields: the changes are 39% off; 12 of 14 go the right way. This met our marks."], "members": [{"member": "n = 0 (Be48O48)", "note": "Its own record lists a doubt. A force of 0.11 eV/Å is left in the top of the route by the layered hexagonal structure. In LDA the band by the layered hexagonal structure settled on another way than in r²SCAN+rVV10, so its top (335.1 meV per formula unit) isn't counted as this route's barrier. In r²SCAN+rVV10 the band by the layered hexagonal structure turns sharply at its highest image, which thus wasn't climbing when the band ended. So that barrier is only that image's height, and may be no saddle's.", "r²SCAN+rVV10": 302.8, "r²SCAN": 273.0, "PBEsol": 297.5, "HSE06": 286.7, "RPA@r²SCAN": 308.7}, {"member": "n = 2 (Be46Mg2O48)", "note": "Its own record lists a doubt. In r²SCAN the band by the layered hexagonal structure settled on another way than in r²SCAN+rVV10, so its top (265.0 meV per formula unit) isn't counted as this route's barrier.", "r²SCAN+rVV10": 285.3, "PBEsol": 288.7, "LDA": 321.4, "HSE06": 259.3}, {"member": "n = 4 (Be44Mg4O48)", "r²SCAN+rVV10": 270.2, "r²SCAN": 252.4, "PBEsol": 270.5, "LDA": 299.0, "HSE06": 249.2}, {"member": "n = 8 (Be40Mg8O48)", "r²SCAN+rVV10": 251.9, "r²SCAN": 238.5, "PBEsol": 248.5, "LDA": 271.5, "HSE06": 236.8}, {"member": "n = 12 (Be36Mg12O48)", "r²SCAN+rVV10": 237.9, "r²SCAN": 228.8, "PBEsol": 233.1, "LDA": 250.8, "HSE06": 228.8}, {"member": "n = 16 (Be32Mg16O48)", "note": "No value, as the wurtzite phase had 1 of its 24 columns turn over."}, {"member": "n = 20 (Be28Mg20O48)", "r²SCAN+rVV10": 165.3, "r²SCAN": 163.4, "PBEsol": 159.3, "LDA": 168.0, "HSE06": 164.3}, {"member": "n = 24 (Be24Mg24O48)", "note": "No value, as the reversed state had 1 of its 24 columns turn back."}], "agreement": {"margin": 2.0, "all methods": {"on_each_member's_sign": {"agree": 6, "disagree": 0}, "on_each_pair's_order": {"agree": 15, "disagree": 0}}, "PBEsol against r²SCAN+rVV10": {"on_each_member's_sign": {"agree": 6, "disagree": 0}, "on_each_pair's_order": {"agree": 15, "disagree": 0}, "mean_difference": -2.63, "mean_absolute_difference_as_percent_of_the_mean_size": 1.5, "mean_absolute_difference_in_changes_between_members_as_percent_of_their_mean_size": 7.7}, "HSE06 against r²SCAN+rVV10": {"on_each_member's_sign": {"agree": 6, "disagree": 0}, "on_each_pair's_order": {"agree": 15, "disagree": 0}, "mean_difference": -14.7, "mean_absolute_difference_as_percent_of_the_mean_size": 5.8, "mean_absolute_difference_in_changes_between_members_as_percent_of_their_mean_size": 19.1}, "r²SCAN against r²SCAN+rVV10": {"on_each_member's_sign": {"agree": 5, "disagree": 0}, "on_each_pair's_order": {"agree": 10, "disagree": 0}, "mean_difference": -14.4, "mean_absolute_difference_as_percent_of_the_mean_size": 5.9, "mean_absolute_difference_in_changes_between_members_as_percent_of_their_mean_size": 21.0}, "LDA against r²SCAN+rVV10": {"on_each_member's_sign": {"agree": 5, "disagree": 0}, "on_each_pair's_order": {"agree": 10, "disagree": 0}, "mean_difference": 20.0, "mean_absolute_difference_as_percent_of_the_mean_size": 8.3, "mean_absolute_difference_in_changes_between_members_as_percent_of_their_mean_size": 30.4}}}, {"quantity": "the barrier on the lowest free path found, in meV per formula unit", "methods_and_checks": ["DFT, from structures that the learned potential PET-MAD proposed. Each semilocal functional has its own relaxations, and any other method is a single point on those of r²SCAN+rVV10. A barrier is its top over the starting state, so it leaves out the larger climb from any lower structure on the way. On a free path the rows of atoms needn't reverse in step, so its barrier depends on the cell's size. The main method is r²SCAN+rVV10. The other methods have only the saddle that is highest in the main one. Barriers have no measured values. The nearest checks against measurements follow, for r²SCAN+rVV10. The steepest slope of a uniform reversal's energy against its polarisation, in stress-free cells, against alloy films' coercive fields: 4.0 times as large on 9 values (mark 50%). This missed our marks. In clamped AlScN it's 6 times. Films switch by nuclei and moving walls. That slope's relative changes, against those of coercive fields: the changes are 39% off; 12 of 14 go the right way. This met our marks."], "members": [{"member": "n = 0 (Be48O48)", "r²SCAN+rVV10": 62.3, "r²SCAN": 58.9, "PBEsol": 60.2, "LDA": 66.2, "HSE06": 56.6}, {"member": "n = 2 (Be46Mg2O48)", "r²SCAN+rVV10": 52.3, "r²SCAN": 48.6, "PBEsol": 50.6, "LDA": 56.6, "HSE06": 46.0}, {"member": "n = 4 (Be44Mg4O48)", "r²SCAN+rVV10": 46.4, "r²SCAN": 43.2, "PBEsol": 44.8, "LDA": 50.0, "HSE06": 40.9}, {"member": "n = 8 (Be40Mg8O48)", "r²SCAN+rVV10": 43.0, "r²SCAN": 38.9, "PBEsol": 40.8, "LDA": 46.9, "HSE06": 35.4}, {"member": "n = 12 (Be36Mg12O48)", "r²SCAN+rVV10": 42.9, "r²SCAN": 40.1, "PBEsol": 40.8, "LDA": 45.4, "HSE06": 37.6}, {"member": "n = 16 (Be32Mg16O48)", "note": "No value, as the wurtzite phase had 1 of its 24 columns turn over."}, {"member": "n = 20 (Be28Mg20O48)", "note": "Its own record lists a doubt. r²SCAN+rVV10 found no saddle near the free path's top, which was only relaxed across PET-MAD's path, and wasn't relaxed in other functionals. The free path's top lies at 1.63 eV a cell in PET-MAD and 1.32 in r²SCAN+rVV10, where an atom has moved 0.70 Å from the path. So the search is a poor guide here, and it wasn't tested that this saddle still joins the two states.", "r²SCAN+rVV10": 27.5, "HSE06": 21.1}, {"member": "n = 24 (Be24Mg24O48)", "note": "No value, for a reason that its own record gives."}], "agreement": {"margin": 2.0, "all methods": {"on_each_member's_sign": {"agree": 6, "disagree": 0}, "on_each_pair's_order": {"agree": 14, "disagree": 0, "too_close_to_tell": 1}}, "HSE06 against r²SCAN+rVV10": {"on_each_member's_sign": {"agree": 6, "disagree": 0}, "on_each_pair's_order": {"agree": 14, "disagree": 0, "too_close_to_tell": 1}, "mean_difference": -6.13, "mean_absolute_difference_as_percent_of_the_mean_size": 13.4, "mean_absolute_difference_in_changes_between_members_as_percent_of_their_mean_size": 7.2}, "r²SCAN against r²SCAN+rVV10": {"on_each_member's_sign": {"agree": 5, "disagree": 0}, "on_each_pair's_order": {"agree": 9, "disagree": 0, "too_close_to_tell": 1}, "mean_difference": -3.44, "mean_absolute_difference_as_percent_of_the_mean_size": 7.0, "mean_absolute_difference_in_changes_between_members_as_percent_of_their_mean_size": 6.4}, "PBEsol against r²SCAN+rVV10": {"on_each_member's_sign": {"agree": 5, "disagree": 0}, "on_each_pair's_order": {"agree": 9, "disagree": 0, "too_close_to_tell": 1}, "mean_difference": -1.94, "mean_absolute_difference_as_percent_of_the_mean_size": 3.9, "mean_absolute_difference_in_changes_between_members_as_percent_of_their_mean_size": 3.3}, "LDA against r²SCAN+rVV10": {"on_each_member's_sign": {"agree": 5, "disagree": 0}, "on_each_pair's_order": {"agree": 9, "disagree": 0, "too_close_to_tell": 1}, "mean_difference": 3.64, "mean_absolute_difference_as_percent_of_the_mean_size": 7.4, "mean_absolute_difference_in_changes_between_members_as_percent_of_their_mean_size": 8.1}}}, {"quantity": "the polarisation that reverses by the layered hexagonal structure, in μC/cm²", "methods_and_checks": ["DFT, from structures that the learned potential PET-MAD proposed. Each semilocal functional has its own relaxations, and any other method is a single point on those of r²SCAN+rVV10. The nearest checks against measurements follow, for r²SCAN+rVV10. The polarisation, against the remanent one of AlScN, AlBN, AlYN, AlGdN, GaScN and ZnMgO films: 7% off on 15 values (mark 10%); the changes are 37% off; 6 of 6 go the right way. This met our marks."], "members": [{"member": "n = 0 (Be48O48)", "r²SCAN+rVV10": 124.4, "r²SCAN": 124.0, "PBEsol": 123.8, "LDA": 126.5}, {"member": "n = 2 (Be46Mg2O48)", "r²SCAN+rVV10": 121.6, "r²SCAN": 121.1, "PBEsol": 120.9, "LDA": 123.6}, {"member": "n = 4 (Be44Mg4O48)", "r²SCAN+rVV10": 117.6, "r²SCAN": 117.2, "PBEsol": 117.0, "LDA": 119.5}, {"member": "n = 8 (Be40Mg8O48)", "r²SCAN+rVV10": 111.6, "r²SCAN": 111.2, "PBEsol": 111.1, "LDA": 113.5}, {"member": "n = 12 (Be36Mg12O48)", "r²SCAN+rVV10": 105.4, "r²SCAN": 105.1, "PBEsol": 104.9, "LDA": 107.2}, {"member": "n = 16 (Be32Mg16O48)", "note": "No value, as the wurtzite phase had 1 of its 24 columns turn over."}, {"member": "n = 20 (Be28Mg20O48)", "r²SCAN+rVV10": 93.7, "r²SCAN": 93.5, "PBEsol": 93.3, "LDA": 95.3}, {"member": "n = 24 (Be24Mg24O48)", "note": "No value, as the reversed state had 1 of its 24 columns turn back."}], "agreement": {"margin": 0.3, "all methods": {"on_each_member's_sign": {"agree": 6, "disagree": 0}, "on_each_pair's_order": {"agree": 15, "disagree": 0}}, "r²SCAN against r²SCAN+rVV10": {"on_each_member's_sign": {"agree": 6, "disagree": 0}, "on_each_pair's_order": {"agree": 15, "disagree": 0}, "mean_difference": -0.367, "mean_absolute_difference_as_percent_of_the_mean_size": 0.3, "mean_absolute_difference_in_changes_between_members_as_percent_of_their_mean_size": 0.9}, "PBEsol against r²SCAN+rVV10": {"on_each_member's_sign": {"agree": 6, "disagree": 0}, "on_each_pair's_order": {"agree": 15, "disagree": 0}, "mean_difference": -0.55, "mean_absolute_difference_as_percent_of_the_mean_size": 0.5, "mean_absolute_difference_in_changes_between_members_as_percent_of_their_mean_size": 0.9}, "LDA against r²SCAN+rVV10": {"on_each_member's_sign": {"agree": 6, "disagree": 0}, "on_each_pair's_order": {"agree": 15, "disagree": 0}, "mean_difference": 1.88, "mean_absolute_difference_as_percent_of_the_mean_size": 1.7, "mean_absolute_difference_in_changes_between_members_as_percent_of_their_mean_size": 1.5}}}]}